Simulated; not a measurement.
{"formula": "Sr4Rh3C5", "space_group": "C2/m", "property": "orbital make-up of the electronic states", "method": {"name": "r²SCAN, with Löwdin's projections of the states", "program": "our DFT code", "known_error": "In our tests on 61 crystals, our DFT code and VASP agreed within 0.05 eV on a centre and 1 point on a share nine times in ten, but another choice of orbitals often changes a share by 10 to 60% of itself, and typically moves a centre by 0.1 eV, or by 0.3 for an early metal's d and 0.7 for a metal's p."}, "notes": ["Our DFT code projects the states on free atoms' orbitals, made orthogonal by Löwdin's method, and our own script averages over energy, so counts and shares are approximate.", "A shell's centre is the mean energy of the middle 80% of its filled states, over all its element's atoms, and its marks are the means around their 10% and 90% points. Its count includes its share of the bonds, so a formally empty shell has one too.", "Energies are from the Fermi level, and states are counted down to −12 eV, or −17 for C 2p. A shell may have gaps between its marks, so its centre is a mean and needn't be a level. Weight in a distant band can pull a mark far out, and the centre too.", "Densities of states are of both spins, and are converged to about 5%, except beside narrow peaks and in dips. Those at the Fermi level are averaged over about 0.1 eV, so beside a steep edge they take in its tail.", "The rest of the states lies in shells that aren't named, such as most elements' outer s, or in no orbital, as between the atoms. Most metals' empty p shells aren't projected on, so their neighbours' counts and shares take in part of that weight.", "The empty d shell of Sr is projected on for the shares, and not for the counts.", "The d shell of Sr is wide enough to take in part of the neighbours' states, so its weight at the Fermi level can be too high."], "structure": {"cell": {"a": 11.678, "b": 3.995, "c": 10.524, "beta": 111.53}, "sites": [["Sr", "4i", 0.0975, 0, 0.3969], ["Sr", "4i", 0.2538, 0, 0.8391], ["Rh", "2a", 0, 0, 0], ["Rh", "4i", 0.4587, 0, 0.1652], ["C", "2b", 0, 0.5, 0], ["C", "4i", 0.3307, 0, 0.3929], ["C", "4i", 0.3946, 0, 0.3163]], "relaxed_in": "r²SCAN", "starting_structure": "a calculated one, made by putting other elements into a structure from the Materials Project or the Crystallography Open Database and relaxing it with the learned potential PET-OMat"}, "values": {"filled_shells": {"Rh 4d": {"electrons_per_atom": 8.3, "centre_eV": -2.3, "lower_mark_eV": -5.0, "upper_mark_eV": -0.9}, "C 2p": {"electrons_per_atom": 3.3, "centre_eV": -4.53, "lower_mark_eV": -8.7, "upper_mark_eV": -1.9}}, "states_at_the_fermi_level_per_eV_per_atom": 0.26, "mean_states_per_eV_per_atom_in_ranges_from_the_fermi_level": {"−1.5 to 0 eV": 0.49, "−0.3 to 0 eV": 0.28, "0 to 0.3 eV": 0.35, "0 to 1.5 eV": 0.34}, "shares_at_the_fermi_level_percent": {"Rh 4d": 35, "Sr 4d": 24, "C 2p": 23, "the rest": 18}, "states_at_the_fermi_level_per_eV_per_atom_of_its_element": {"Sr 4d": 0.18, "Rh 4d": 0.36, "C 2p": 0.14}}, "ground_state": {"method": "r²SCAN", "program": "our DFT code", "energy_above_hull_meV_per_atom": 0, "magnetic_order": "none"}, "notes_on_the_results": {"notes": ["Within 1.5 eV of the Fermi level the density of states, per eV and atom and averaged over about 0.1 eV, is highest (1.07) at −1.30 eV. It stays above half of that from −2.83 to −1.18 eV, which reaches beyond those 1.5 eV. Within 1.5 eV of the Fermi level it is lowest (0.12) at +0.65 eV."]}, "run_times": {"this_property": ["Our DFT code, r²SCAN single point with density of states, 2 runs (12 atoms, 10×10×10 k-mesh, 18×18×18 k-mesh for the density of states): 1.8 to 2.5 min each on 16 vCPUs (AMD EPYC).", "Of these, the runs added for the analysis of the shells (methods run: r²SCAN) used 41 vCPU-minutes.", "Of these, the runs added for the analysis of the Fermi level (methods run: r²SCAN) used 29 vCPU-minutes.", "A calculation may also rest on runs that weren't added for it."]}}